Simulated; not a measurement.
{"formula": "LuNiGe2", "space_group": "Cmcm", "property": "Bader charges", "method": {"name": "r²SCAN, with Bader's analysis of the density", "program": "our DFT code", "known_error": "In our tests on over 100 crystals, our DFT code's and VASP's mean charges of an element differed by 0.01 e in the median, and by about 0.3 e at most, in perchlorates, where our DFT code's match a calculation with all the electrons."}, "notes": ["Sites are numbered by element in the order of the structure's list, and are given only where an element's atoms differ by 0.05 e or more.", "A Bader charge is not an oxidation state: in a salt it's usually smaller, and in an alloy it also counts how the atoms share the space.", "Our own script averages the atoms' charges, and gives any maximum of the density on a bond between two like atoms of a non-metal or metalloid to those atoms.", "Electrons between the atoms, as in an electride, count as an atom's unless the density has a maximum there.", "The remaining notes are on the crystal's structure and ground state.", "A real form can lie above another if it is made at high pressure or temperature. DFT can also misrank two forms, as r²SCAN puts rutile above anatase, and hcp Co above bcc."], "structure": {"cell": {"a": 3.949, "b": 16.888, "c": 4.057}, "sites": [["Lu", "4c", 0, 0.107, 0.25], ["Ni", "4c", 0, 0.3252, 0.25], ["Ge", "4c", 0, 0.459, 0.25], ["Ge", "4c", 0, 0.7482, 0.25]], "relaxed_in": "r²SCAN", "starting_structure": "a calculated one from the Materials Project"}, "values": {"mean_charges_e": {"Lu": 1.69, "Ni": -0.64, "Ge": -0.53}, "charges_of_unlike_sites_e": {"Ge1": -0.84, "Ge2": -0.21}, "mean_basin_volumes_Å3": {"Lu": 15.0, "Ni": 14.3, "Ge": 19.2}}, "ground_state": {"method": "r²SCAN", "program": "our DFT code", "energy_above_hull_meV_per_atom": 27, "magnetic_order": "none"}, "notes_on_the_results": {"notes": ["The remaining notes are on the crystal's structure and ground state.", "The crystal lies 27 meV per atom above another structure of this formula, a measured one (COD 4310640) in space group Immm."]}, "run_times": {"this_property": ["Our DFT code, r²SCAN single point with Bader charges (8 atoms, 630 k-points): 62 s on 4 vCPUs (AMD EPYC)."]}}